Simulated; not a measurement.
{"formula": "Sr3TaO6", "space_group": "C2/m", "property": "Bader charges", "method": {"name": "r²SCAN, with Bader's analysis of the density", "program": "our DFT code", "known_error": "In our tests on over 100 crystals, our DFT code's and VASP's mean charges of an element differed by 0.01 e in the median, and by about 0.3 e at most, in perchlorates, where our DFT code's match a calculation with all the electrons."}, "notes": ["Sites are numbered by element in the order of the structure's list, and are given only where an element's atoms differ by 0.05 e or more.", "A Bader charge is not an oxidation state: in a salt it's usually smaller, and in an alloy it also counts how the atoms share the space.", "Our own script averages the atoms' charges, and gives any maximum of the density on a bond between two like atoms of a non-metal or metalloid to those atoms.", "Electrons between the atoms, as in an electride, count as an atom's unless the density has a maximum there.", "The values leave out spin–orbit coupling.", "The remaining notes are on the crystal's structure and ground state.", "r²SCAN can give a metal moments that are too large, or that the real one lacks, and can choose the wrong order."], "caution": "The crystal's structure or ground state is in some doubt; see the notes after the results.", "structure": {"cell": {"a": 10.259, "b": 6.016, "c": 6.008, "beta": 123.45}, "sites": [["Sr", "2a", 0, 0, 0], ["Sr", "4i", 0.245, 0, 0.7157], ["Ta", "2d", 0, 0.5, 0.5], ["O", "4i", 0.2853, 0, 0.1649], ["O", "8j", 0.0692, 0.2694, 0.3501]], "relaxed_in": "r²SCAN", "starting_structure": "a calculated one from the Alexandria database"}, "values": {"mean_charges_e": {"Sr": 1.61, "Ta": 3.01, "O": -1.31}, "charges_of_unlike_sites_e": {"O1": -1.25, "O2": -1.34}, "mean_basin_volumes_Å3": {"Sr": 17.2, "Ta": 8.9, "O": 15.7}}, "ground_state": {"method": "r²SCAN", "program": "our DFT code", "energy_above_hull_meV_per_atom": 104, "magnetic_order": "ferromagnetic"}, "notes_on_the_results": {"notes": ["The remaining notes are on the crystal's structure and ground state.", "The crystal's carriers and moments are those of holes in its anions' p bands. A functional without exact exchange spreads such holes too far, and so can a hybrid on the same symmetric structure. A real crystal would probably trap them, on single anions or in bonds between two, and not be a magnetic metal."]}, "run_times": {"this_property": ["Our DFT code, r²SCAN single point with Bader charges (10 atoms, 576 k-points, spin-polarised): 20 s on 16 vCPUs (AMD EPYC)."]}}